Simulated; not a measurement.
{"formula": "CsAuSe2", "space_group": "Cmcm", "property": "refractive index and optical absorption", "method": {"name": "r²SCAN+rVV10 by independent particles, moved to HSE06's gap, without excitons, local fields, phonons or spin–orbit coupling", "program": "dft", "known_error": "In our tests on 54 crystals with direct gaps over 1.2 eV, it missed the refractive index measured below the gap by 3% on average, while Abbe numbers were about a quarter too high, and absorption near the edge was often only half the measured."}, "notes": ["If p, d or f levels of Au form a band edge, spin–orbit coupling mixes them, which can brighten a weak or forbidden transition, though not one that parity forbids, and can shrink the spread between polarisations.", "The onsets share the error of HSE06's gap. In our tests on 150 semiconductors to which it gave 1 to 4 eV, HSE06 missed the measured gap by 0.3 eV on average, and was up to about 1 eV too narrow in ionic ones.", "Coordinates of k are in the reciprocal axes of the conventional cell."], "caution": "Some of these results are doubtful; see the notes after them.", "values": {"refractive_index_at_long_wavelengths": 2.29, "electronic_permittivity": 5.25, "refractive_index_at_589_nm": 2.65, "refractive_index_at_589_nm_by_polarisation": {"along a": 1.82, "along b": 2.58, "along c": 3.33}, "birefringence_at_long_wavelengths": 0.928, "birefringence_at_589_nm": 1.509, "abbe_number": null, "onset_of_direct_absorption_at_1_per_μm_eV": 2.28, "onset_above_band_gap_eV": 0.56, "onset_of_direct_absorption_at_10_per_μm_eV": 2.79, "direct_absorption_at_589_nm_per_μm": 0.5, "efficiency_of_an_ideal_solar_cell_0.5_μm_thick_by_direct_absorption_percent": 14.6}, "structure": {"cell": {"a": 6.383, "b": 13.811, "c": 7.354}, "sites": [["Cs", "4c", 0, 0.1548, 0.25], ["Au", "4c", 0, 0.4984, 0.25], ["Se", "8f", 0, 0.3799, 0.5021]], "relaxed_in": "r²SCAN+rVV10", "starting_structure": "a calculated one from the Alexandria database"}, "ground_state": {"method": "r²SCAN+rVV10", "program": "dft", "energy_above_hull_meV_per_atom": 65, "magnetic_order": "none"}, "notes_on_the_results": {"notes": ["Every transition is moved up by 0.66 eV, which makes the least direct gap 1.93 eV, as in HSE06. The band gap in HSE06 is 1.72 eV, and without phonons nothing is absorbed between the two.", "The transition across r²SCAN+rVV10's least direct gap, at a point near k = (0, 1, 0.45), is weak: its Kane energy 2|p|²/m is 0.08 eV, as a mean over polarisations (0.23 along a, 0.00 along b and 0.00 along c). That is summed over the 2 transitions within about 0.03 eV of the lowest. The first transition at that point whose mean Kane energy is 1 eV or more lies 0.94 eV higher.", "Direct absorption that is under 1 per μm, but can still matter in a thick piece, begins at the least direct gap of 1.93 eV.", "Some polarisation reaches 1 per μm at 1.96 eV, and at 2.28 eV all of them do, a spread of 0.32 eV. By axis, it is first reached at 1.96 eV along a, 2.27 eV along b and 2.28 eV along c. In between, the strongest absorption falls back to 1.0 per μm, at 2.27 eV.", "Up to 9 eV, the mean ε₂, smoothed by 0.1 eV, has peaks of 10 at 3.0 eV, 4.0 at 5.1 eV and 5.9 at 6.9 eV.", "Light of 589 nm lies above the direct gap, so the index there is the real part of a complex one, which we haven't tested and which can change fast with the wavelength. The mean index rises by 0.4151 from 656 to 486 nm, for an Abbe number of 4.0, which doesn't count, since the crystal absorbs at or near those wavelengths.", "Sunlight (AM1.5G) offers 22.0 mA/cm² above the band gap of 1.72 eV, of which a film 500 nm thick on a mirror, with no reflection at its front, absorbs 11.3 by direct transitions. With only the radiative loss of a perfect absorber with that gap, a film's efficiency would be 14.6%.", "The remaining notes are on the crystal's structure and ground state.", "The crystal lies 65 meV per atom above another structure of this formula, one built by analogy with a form of KAuSe₂, in space group P4/mbm.", "At its size, the gap in r²SCAN+rVV10 is typically 20 to 40% too narrow, by our tests, and can be under half the real one."]}, "run_times": {"this_property": ["HSE06 single point with band energies (8 atoms, 48 k-points, bands at 2 k-points): 22 s on 16 vCPUs (Intel Xeon).", "r²SCAN+rVV10 single point with independent-particle optics (8 atoms, 48 k-points, 115 bands, k·p interpolation between the k-points): 80 s on 4 vCPUs (Intel Xeon).", "r²SCAN+rVV10 single point with independent-particle optics (8 atoms, 48 k-points, 1 k-point for the optics, 15 empty bands): 37 s on 4 vCPUs (Intel Xeon).", "Together these used 14 vCPU-minutes."]}}